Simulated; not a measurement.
{"formula": "HgAu2Te2", "space_group": "C2/m", "property": "orbital make-up of the electronic states", "method": {"name": "r²SCAN+rVV10, with Löwdin's projections of the states", "program": "our DFT code", "known_error": "In our tests on 61 crystals, our DFT code and VASP agreed within 0.05 eV on a centre and 1 point on a share nine times in ten, but another choice of orbitals often changes a share by 10 to 60% of itself, and typically moves a centre by 0.1 eV, or by 0.3 for an early metal's d and 0.7 for a metal's p."}, "notes": ["Our DFT code projects the states on free atoms' orbitals, made orthogonal by Löwdin's method, and our own script averages over energy, so counts and shares are approximate.", "A shell's centre is the mean energy of the middle 80% of its filled states, over all its element's atoms, and its marks are the means around their 10% and 90% points. Its count includes its share of the bonds, so a formally empty shell has one too.", "Energies are from the valence-band top, and states are counted down to −12 eV, or −17 for Hg 5d, Te 5s and Te 5p. A shell may have gaps between its marks, so its centre is a mean and needn't be a level. Weight in a distant band can pull a mark far out, and the centre too.", "The shares of the highest filled and the lowest empty state are means over any states that are degenerate with them. Those within 0.3 eV can differ, since a flatter band nearby can outweigh that state.", "These states are calculated without spin–orbit coupling, which would split Au 5d, Hg 5d and Te 5p.", "The remaining notes are on the crystal's structure and ground state.", "Without spin–orbit coupling, a narrow gap in r²SCAN+rVV10 of a compound of Sb, Te, Hg or Tl can be too wide as well as too narrow."], "caution": "Some of these results are doubtful; see the notes after them.", "values": {"filled_shells": {"Hg 5d": {"electrons_per_atom": 9.9, "centre_eV": -7.22, "lower_mark_eV": -7.6, "upper_mark_eV": -6.5}, "Au 5d": {"electrons_per_atom": 9.7, "centre_eV": -3.64, "lower_mark_eV": -5.1, "upper_mark_eV": -2.5}, "Te 5s": {"electrons_per_atom": 1.9, "centre_eV": -11.5, "lower_mark_eV": -12.3, "upper_mark_eV": -6.2}, "Te 5p": {"electrons_per_atom": 4.4, "centre_eV": -2.99, "lower_mark_eV": -6.1, "upper_mark_eV": -1.0}}, "shares_within_0.3_eV_of_the_valence_band_top_percent": {"Te 5p": 81, "Au 5d": 9, "Te 5s": 3, "the rest": 7}, "shares_within_0.3_eV_of_the_conduction_band_bottom_percent": {"Te 5p": 49, "Te 5s": 5, "Hg 5d": 3, "Au 5d": 3, "the rest": 41}, "shares_of_the_highest_filled_state_percent": {"Te 5p": 83, "Au 5d": 10, "Te 5s": 3, "the rest": 5}, "shares_of_the_lowest_empty_state_percent": {"Te 5p": 48, "Te 5s": 4, "Hg 5d": 3, "the rest": 45}}, "structure": {"cell": {"a": 8.704, "b": 7.736, "c": 4.703, "beta": 114.1}, "sites": [["Hg", "2a", 0, 0, 0], ["Au", "4f", 0.25, 0.25, 0.5], ["Te", "4i", 0.2878, 0, 0.8951]], "relaxed_in": "r²SCAN+rVV10", "starting_structure": "a calculated one from the Alexandria database"}, "ground_state": {"method": "r²SCAN+rVV10", "program": "our DFT code", "energy_above_hull_meV_per_atom": 69, "magnetic_order": "none"}, "notes_on_the_results": {"notes": ["The rest of the states lies in shells that aren't named, such as most elements' outer s, or in no orbital, as between the atoms. At the conduction-band bottom it is so large that the named shells are a poor description. Most metals' empty p shells aren't projected on, so their neighbours' counts and shares take in part of that weight.", "The remaining notes are on the crystal's structure and ground state.", "The crystal's relaxation moved far from the starting structure.", "The crystal's strongest bonds, judged by their lengths, formed layers before its relaxation, and now form a three-dimensional network."]}, "run_times": {"this_property": ["Our DFT code, r²SCAN+rVV10 single point with density of states (5 atoms, 252 k-points, 1,300-point k-mesh for the density of states): 25 s on 16 vCPUs (Intel Xeon)."]}}